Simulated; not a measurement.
{"series": "Core levels of compounds of Pd, as free molecules", "what_changes": "the ligands", "about": "These values are gathered from the members' own records, and the series may have further members that aren't given here. A pair of members is compared in the methods that have both. The methods disagree on it if two put it in opposite orders, each by more than any stated margin, and it's otherwise too close to tell if one is within that margin. Signs are counted likewise. A percentage is null where the mean size is within the margin. Agreement between methods doesn't show that they're right.", "quantities": [{"quantity": "Pd 3d5/2 binding energy from the vacuum level, in eV", "methods_and_checks": ["Plane-wave PAW DFT in VASP 6.6.1, as the difference of total energies with and without a core hole, corrected on a surface for the hole's periodic images. Each functional takes the same structure, which r²SCAN+rVV10 in our DFT code relaxed, mostly from a learned potential's proposal. Each element's binding energies are tied to one measured line, so the functionals' agreement on their size shows little, and it's their changes between members that test them. The runs have a frozen core, and on our test molecules r²SCAN's 2p shifts of Al, Si, P and S were on average 6 to 7% larger than all-electron PySCF's, by up to 0.6 eV, and some metals' were off by as large a share or more. A small shift whose initial- and final-state parts nearly cancel can be off by a larger one. A member with unlike atoms of an element gives the sort that its note names. Unless the quantity names an element, that atom can be of another element from one member to the next, as the one that binds comes first. Outside metals each face has its own zero, its vacuum level, so a change of binding energy between faces includes that of their potentials, and spectra wouldn't show it as it stands. Members can differ in their site and coverage, and their own records have the known errors."], "members": [{"member": "PdCp(allyl)", "note": "3d5/2 of Pd bonded to 8 C; its sort is unchecked against measurements", "r²SCAN": 343.26, "HSE06": 343.25, "RPBE": 343.0, "PBEsol": 343.03}, {"member": "Pd(acac)2", "note": "3d5/2 of Pd bonded to 4 O; its sort is unchecked against measurements", "r²SCAN": 343.31, "HSE06": 343.75, "RPBE": 342.91, "PBEsol": 342.92}, {"member": "Pd(hfac)2", "note": "3d5/2 of Pd bonded to 4 O; its own record has a doubt; its sort is unchecked against measurements", "r²SCAN": 345.05, "HSE06": 345.55, "RPBE": 344.52, "PBEsol": 344.57}], "agreement": {"margin": 0.1, "all methods": {"on_each_member's_sign": {"agree": 3, "disagree": 0}, "on_each_pair's_order": {"agree": 2, "disagree": 1}}, "HSE06 against r²SCAN": {"on_each_member's_sign": {"agree": 3, "disagree": 0}, "on_each_pair's_order": {"agree": 2, "disagree": 0, "too_close_to_tell": 1}, "mean_difference": 0.31, "mean_absolute_difference_as_percent_of_the_mean_size": 0.1, "mean_absolute_difference_in_changes_between_members_as_percent_of_their_mean_size": 28.5}, "RPBE against r²SCAN": {"on_each_member's_sign": {"agree": 3, "disagree": 0}, "on_each_pair's_order": {"agree": 2, "disagree": 0, "too_close_to_tell": 1}, "mean_difference": -0.397, "mean_absolute_difference_as_percent_of_the_mean_size": 0.1, "mean_absolute_difference_in_changes_between_members_as_percent_of_their_mean_size": 15.1}, "PBEsol against r²SCAN": {"on_each_member's_sign": {"agree": 3, "disagree": 0}, "on_each_pair's_order": {"agree": 2, "disagree": 0, "too_close_to_tell": 1}, "mean_difference": -0.367, "mean_absolute_difference_as_percent_of_the_mean_size": 0.1, "mean_absolute_difference_in_changes_between_members_as_percent_of_their_mean_size": 14.0}}}, {"quantity": "C 1s binding energy from the vacuum level, in eV", "methods_and_checks": ["Plane-wave PAW DFT in VASP 6.6.1, as the difference of total energies with and without a core hole, corrected on a surface for the hole's periodic images. Each functional takes the same structure, which r²SCAN+rVV10 in our DFT code relaxed, mostly from a learned potential's proposal. Each element's binding energies are tied to one measured line, so the functionals' agreement on their size shows little, and it's their changes between members that test them. The runs have a frozen core, and on our test molecules r²SCAN's 2p shifts of Al, Si, P and S were on average 6 to 7% larger than all-electron PySCF's, by up to 0.6 eV, and some metals' were off by as large a share or more. A small shift whose initial- and final-state parts nearly cancel can be off by a larger one. A member with unlike atoms of an element gives the sort that its note names. Unless the quantity names an element, that atom can be of another element from one member to the next, as the one that binds comes first. Outside metals each face has its own zero, its vacuum level, so a change of binding energy between faces includes that of their potentials, and spectra wouldn't show it as it stands. Members can differ in their site and coverage, and their own records have the known errors."], "members": [{"member": "PdCp(allyl)", "note": "1s of C bonded to H, 2 C and Pd; only 5 of the 6 such atoms; its sort is unchecked against measurements", "r²SCAN": 289.67, "HSE06": 289.71, "RPBE": 289.61, "PBEsol": 289.83}, {"member": "Pd(acac)2", "note": "1s of C bonded to 3 H and C; its sort is unchecked against measurements", "r²SCAN": 290.56, "HSE06": 290.61, "RPBE": 290.47, "PBEsol": 290.56}, {"member": "Pd(hfac)2", "note": "1s of C bonded to 3 F and C; its sort is unchecked against measurements", "r²SCAN": 298.63, "HSE06": 298.94, "RPBE": 298.19, "PBEsol": 298.42}], "agreement": {"margin": 0.1, "all methods": {"on_each_member's_sign": {"agree": 3, "disagree": 0}, "on_each_pair's_order": {"agree": 3, "disagree": 0}}, "HSE06 against r²SCAN": {"on_each_member's_sign": {"agree": 3, "disagree": 0}, "on_each_pair's_order": {"agree": 3, "disagree": 0}, "mean_difference": 0.133, "mean_absolute_difference_as_percent_of_the_mean_size": 0.0, "mean_absolute_difference_in_changes_between_members_as_percent_of_their_mean_size": 3.0}, "RPBE against r²SCAN": {"on_each_member's_sign": {"agree": 3, "disagree": 0}, "on_each_pair's_order": {"agree": 3, "disagree": 0}, "mean_difference": -0.197, "mean_absolute_difference_as_percent_of_the_mean_size": 0.1, "mean_absolute_difference_in_changes_between_members_as_percent_of_their_mean_size": 4.2}, "PBEsol against r²SCAN": {"on_each_member's_sign": {"agree": 3, "disagree": 0}, "on_each_pair's_order": {"agree": 3, "disagree": 0}, "mean_difference": -0.0167, "mean_absolute_difference_as_percent_of_the_mean_size": 0.0, "mean_absolute_difference_in_changes_between_members_as_percent_of_their_mean_size": 4.1}}}, {"quantity": "O 1s binding energy from the vacuum level, in eV", "methods_and_checks": ["Plane-wave PAW DFT in VASP 6.6.1, as the difference of total energies with and without a core hole, corrected on a surface for the hole's periodic images. Each functional takes the same structure, which r²SCAN+rVV10 in our DFT code relaxed, mostly from a learned potential's proposal. Each element's binding energies are tied to one measured line, so the functionals' agreement on their size shows little, and it's their changes between members that test them. The runs have a frozen core, and on our test molecules r²SCAN's 2p shifts of Al, Si, P and S were on average 6 to 7% larger than all-electron PySCF's, by up to 0.6 eV, and some metals' were off by as large a share or more. A small shift whose initial- and final-state parts nearly cancel can be off by a larger one. A member with unlike atoms of an element gives the sort that its note names. Unless the quantity names an element, that atom can be of another element from one member to the next, as the one that binds comes first. Outside metals each face has its own zero, its vacuum level, so a change of binding energy between faces includes that of their potentials, and spectra wouldn't show it as it stands. Members can differ in their site and coverage, and their own records have the known errors."], "members": [{"member": "Pd(acac)2", "note": "1s of O bonded to C and Pd; its sort is unchecked against measurements", "r²SCAN": 537.12, "HSE06": 537.09, "RPBE": 537.01, "PBEsol": 537.27}, {"member": "Pd(hfac)2", "note": "1s of O bonded to C and Pd; its sort is unchecked against measurements", "r²SCAN": 538.97, "HSE06": 538.97, "RPBE": 538.73, "PBEsol": 539.04}], "agreement": {"margin": 0.1, "all methods": {"on_each_member's_sign": {"agree": 2, "disagree": 0}, "on_each_pair's_order": {"agree": 1, "disagree": 0}}, "HSE06 against r²SCAN": {"on_each_member's_sign": {"agree": 2, "disagree": 0}, "on_each_pair's_order": {"agree": 1, "disagree": 0}, "mean_difference": -0.015, "mean_absolute_difference_as_percent_of_the_mean_size": 0.0, "mean_absolute_difference_in_changes_between_members_as_percent_of_their_mean_size": 1.6}, "RPBE against r²SCAN": {"on_each_member's_sign": {"agree": 2, "disagree": 0}, "on_each_pair's_order": {"agree": 1, "disagree": 0}, "mean_difference": -0.175, "mean_absolute_difference_as_percent_of_the_mean_size": 0.0, "mean_absolute_difference_in_changes_between_members_as_percent_of_their_mean_size": 7.0}, "PBEsol against r²SCAN": {"on_each_member's_sign": {"agree": 2, "disagree": 0}, "on_each_pair's_order": {"agree": 1, "disagree": 0}, "mean_difference": 0.11, "mean_absolute_difference_as_percent_of_the_mean_size": 0.0, "mean_absolute_difference_in_changes_between_members_as_percent_of_their_mean_size": 4.3}}}]}